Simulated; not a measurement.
{"formula": "RuP3", "space_group": "P-1", "property": "band gap under pressure", "method": {"name": "r²SCAN, from cells of slightly less and more volume with the shape and atoms relaxed, at 0 K", "program": "dft", "known_error": "In our tests of r²SCAN on nine mostly stiff crystals without moments, the gap's dE/d ln V was on average 1.0 eV from the measured one and its dE/dP 7 meV per GPa, though a soft crystal's error per GPa can be many times that."}, "notes": ["The remaining notes are on the crystal's structure and ground state.", "The gap in r²SCAN is typically 20 to 30% too narrow, by our tests."], "values": {"gap_slope_with_pressure_meV_per_GPa": 8.5, "gap_slope_with_log_volume_eV": -1.44, "least_direct_gap_slope_with_log_volume_eV": -1.92, "hydrostatic_bulk_modulus_GPa": 169}, "structure": {"cell": {"a": 5.895, "b": 5.953, "c": 8.118, "alpha": 68.66, "beta": 70.26, "gamma": 72.78}, "sites": [["Ru", "2i", 0.2232, 0.3664, 0.0437], ["Ru", "2i", 0.2726, 0.0699, 0.6278], ["P", "2i", 0.1604, 0.7815, 0.3424], ["P", "2i", 0.1774, 0.6619, 0.7658], ["P", "2i", 0.1825, 0.0519, 0.9409], ["P", "2i", 0.3068, 0.4713, 0.5521], ["P", "2i", 0.3297, 0.0814, 0.3195], ["P", "2i", 0.3476, 0.6832, 0.0855]], "relaxed_in": "r²SCAN", "starting_structure": "a calculated one from the Materials Project"}, "ground_state": {"method": "r²SCAN", "program": "dft", "energy_above_hull_meV_per_atom": 0, "band_gap_eV": 1.18, "magnetic_order": "none"}, "notes_on_the_results": {"notes": ["With 2% less and more volume (steps of 0.02 in ln V), and the shape and atoms relaxed, the pressure changes by +3.55 and −3.22 GPa, which is a bulk modulus of 169 GPa. Each 1% of volume changes a by 0.35%, b by 0.32% and c by 0.33%, and the angles too.", "The r²SCAN gap changes by +28 meV when squeezed and by −29 meV when stretched, so dE/d ln V is −1.44 eV and dE/dP is 8.5 meV per GPa.", "The least direct gap changes by +39 meV when squeezed and by −38 meV when stretched, so its dE/d ln V is −1.92 eV and its dE/dP is 11.4 meV per GPa."]}, "run_times": {"this_property": ["r²SCAN relaxation in a fixed cell, 9 runs (16 atoms, 196 k-points): from 17 s (4 steps) to 29 s (5 steps) on 16 vCPUs (AMD EPYC), summing to 3.5 min.", "r²SCAN single point with band energies, 3 runs (16 atoms, 48 k-points, bands at 96 k-points): 7 to 11 s each on 16 vCPUs (AMD EPYC), summing to 26 s.", "Together these used 63 vCPU-minutes."]}}